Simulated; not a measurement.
{"formula": "PtAg3", "space_group": "P-6m2", "property": "optical response and colour of a metal", "method": {"name": "r²SCAN", "program": "dft", "known_error": "In our tests on 21 metals, its reflectance near 633 nm missed the measured one by 4 percentage points in the median, but by 19 to 28 in copper, TiN and AuAl₂, and in an earlier test by 38 in VN."}, "notes": ["The spectrum is that of independent particles, without local fields or spin–orbit coupling. The free electrons' damping isn't calculated, but taken as 0.1 eV. The transitions between bands are smeared by 0.1 eV, and their lifetimes, which would smooth peaks and dips, are left out.", "A reflectance is a flat surface's at normal incidence, and the colour is that of its mirror reflection in daylight. They and ε are means over polarisations. The film is free-standing and has that mean ε, and the sunlight is AM1.5G. The sphere is far smaller than the wavelength, and a value for a range is a mean over photon energy.", "r²SCAN puts the filled d bands of Ag too high, so any transitions from them begin too low, in a true metal by some tenths of an eV.", "The lowest plasmon is taken as the first energy at which ε₁ rises through zero with an ε₂ under 2, or under 5 if that zero is sharp."], "structure": {"cell": {"a": 2.829, "c": 9.562}, "sites": [["Pt", "1a", 0, 0, 0], ["Ag", "1b", 0, 0, 0.5], ["Ag", "2h", "1/3", "2/3", 0.2479]], "relaxed_in": "r²SCAN", "starting_structure": "a calculated one from the Alexandria database"}, "values": {"unscreened_plasma_energy_of_free_electrons_eV": 7.53, "least_unscreened_plasma_energy_over_polarisations_eV": 6.05, "polarisation_of_plasmon_and_onset": "across c", "lowest_plasmon_eV": null, "interband_onset_eV": null, "reflectance_percent": {"450 nm": 52, "550 nm": 66, "633 nm": 74, "650 nm": 75}, "permittivity_at_633_nm": {"ε1": -12, "ε2": 8.5}, "interband_ε2": {"0.5 eV": 37, "0.75 eV": 26, "1 eV": 32, "1.25 eV": 15, "1.5 eV": 9.4, "2 eV": 7.6, "3 eV": 7.1, "5 eV": 4.4}, "plasmonic_quality_−ε1/ε2_at_633_nm": 1.4, "colour_CIELAB": {"L*": 85, "a*": 3, "b*": 13, "C*": 13}, "sunlight_absorbed_by_an_opaque_piece_percent": 25, "daylight_through_a_10_nm_film_percent": 43, "width_of_hyperbolic_range_eV": 0.0, "absorption_of_a_small_sphere_in_water_um2_per_um3": {"400 to 700 nm": 29, "700 to 1350 nm": 2.5}, "mean_interband_ε2_from_800_to_2500_nm": 23}, "ground_state": {"method": "r²SCAN", "program": "dft", "energy_above_hull_meV_per_atom": 14, "magnetic_order": "none"}, "notes_on_the_results": {"notes": ["The free electrons' plasma energy is 7.53 eV (8.2 across c and 6.0 along c). The plasmon is given for light polarised across c, where the crystal conducts best. That polarisation's ε₁ first rises through zero at 6.71 eV, but with an ε₂ of 3.2 that is too damped to count as a plasmon. With such a loss a zero counts only if its width is under a fifth of its energy, and this one's width is more than that energy. That polarisation has no plasmon up to 24 eV.", "Up to 8 eV, the mean ε₂ of the transitions between bands has a local peak of 38 at 0.9 eV. For light polarised across c, the ε₂ of the transitions between bands is already over 1 at 0.3 eV, the lowest energy that is looked at, so no onset is given.", "The absorption of a small sphere of it in water has no strong, clear peak between 0.5 and 5 eV, but rises to 92 μm² per μm³ by 5 eV. The sphere's plasmon needs ε₁ near −3.5 and a small ε₂.", "From 6.72 eV to 6.79 eV, ε₁ is negative for one polarisation and positive for another. But to count as hyperbolic it has to be larger in size than ε₂ in both, and no such range is 0.05 eV wide. Within that stretch it comes nearest at 6.77 eV, where ε is 0.04 + 3.2i across c and −0.03 + 2.5i along c."]}, "run_times": {"this_property": ["r²SCAN single point with independent-particle optics (4 atoms, 1,125 k-points, 66 bands, k·p interpolation between the k-points): 44 s on 4 vCPUs (Intel Xeon)."]}}